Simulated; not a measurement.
{"formula": "LaPuZn2Sb2O2", "space_group": "P4mm", "property": "electric field gradients and quadrupole couplings", "method": {"name": "r²SCAN", "program": "dft", "known_error": "In our tests on 74 crystals, none a known magnet or with a U, 83 quadrupole couplings lay typically 10% from the measured ones, but small ones can be far off, and in four salts with nearly degenerate d orbitals Fe's Mössbauer splittings were mostly 1.6 to 3 times too large."}, "notes": ["The gradients are for atoms at rest. Vzz is the tensor's principal value of largest size. A coupling is the size of eQVzz/h, for the isotope's tabulated quadrupole moment Q (Stone, IAEA, INDC(NDS)-0833, 2021). A site's number counts its element's sites in the structure's order.", "Spin–orbit coupling is left out, which can move the gradients at and beside Pu and Sb. In our tests it moved some heavy elements' by next to nothing, and Bi's in Bi₂Se₃ by over half.", "The remaining notes are on the crystal's structure and ground state.", "A partly filled 5f shell has several states in r²SCAN, and a calculation can end in one that is up to 0.1 eV per atom above the lowest, with another gap and another ranking of the magnetic orders.", "r²SCAN puts the filled 5f levels of plutonium too high and the empty ones too low, so the real gap may be much wider than r²SCAN's.", "With spin–orbit coupling a gap in r²SCAN is usually too narrow, so it needn't be nearer the real one than the gap without.", "r²SCAN can choose the wrong magnetic order, or give one to a crystal that really has none."], "caution": "Some of these results are doubtful; see the notes after them.", "values": {"sites": {"La": {"Vzz_1e21_V_per_m2": 9.86, "asymmetry": 0.02, "isotope": "139La", "quadrupole_coupling_size_MHz": 49.1, "highest_NQR_line_MHz": 10.5}, "Pu": {"Vzz_1e21_V_per_m2": null}, "Zn": {"Vzz_1e21_V_per_m2": 1.15, "asymmetry": 0.84, "isotope": "67Zn", "quadrupole_coupling_size_MHz": 3.38, "highest_NQR_line_MHz": 0.919}, "Sb1": {"Vzz_1e21_V_per_m2": 2.53, "asymmetry": 0.29, "Vzz_axis": "along c", "isotope": "121Sb", "quadrupole_coupling_size_MHz": 33.2, "highest_NQR_line_MHz": 9.8}, "Sb2": {"Vzz_1e21_V_per_m2": 3.86, "asymmetry": 0.0, "Vzz_axis": "along c", "isotope": "121Sb", "quadrupole_coupling_size_MHz": 50.6, "highest_NQR_line_MHz": 15.2}, "O": {"Vzz_1e21_V_per_m2": -0.85, "asymmetry": 0.48, "isotope": "17O", "quadrupole_coupling_size_MHz": 0.528, "highest_NQR_line_MHz": 0.152}}}, "structure": {"cell": {"a": 4.19, "c": 9.558}, "sites": [["La", "1a", 0, 0, 0], ["Pu", "1b", 0.5, 0.5, 0.238], ["Zn", "2c", 0.5, 0, 0.6202], ["Sb", "1a", 0, 0, 0.4414], ["Sb", "1b", 0.5, 0.5, 0.802], ["O", "2c", 0.5, 0, 0.1261]], "relaxed_in": "r²SCAN", "starting_structure": "a calculated one from the Open Quantum Materials Database"}, "ground_state": {"method": "r²SCAN", "program": "dft", "energy_above_hull_meV_per_atom": 9, "magnetic_order": "antiferromagnetic"}, "notes_on_the_results": {"notes": ["In 10²¹ V/m², Vzz comes out as +41.8 (asymmetry 0.30) at Pu. That isn't given as a value, since the f shell may be partly filled, and this calculation can't be relied on for which of its orbitals are filled.", "By Löwdin's projections, Sb1's p orbital along the axis of Vzz holds 1.43 electrons, and the two across it 1.43 each on average; Sb2's p orbital along the axis of Vzz holds 1.45 electrons, and the two across it 1.47 each on average. These counts move charge from anions to cations, so they compare only between sites with like neighbours, and to about 0.03 electron. In our tests an imbalance of under 0.2 electron followed the gradient poorly.", "The gradients are those of the magnetic state, whose order, uneven filling of the orbitals or slight distortion can give a site a gradient or an asymmetry that the structure's symmetry forbids. Where it makes a site's atoms differ, the largest is given. Vzz runs from +1.10 to +1.15 at Zn and from −0.85 to −0.55 at O. An NQR line leaves out the hyperfine field of that order, which would split it.", "Where the asymmetry is near 1, Vzz's sign and axis say little.", "The remaining notes are on the crystal's structure and ground state.", "The ground state's moments on plutonium are the spins alone, without the orbital moments that spin–orbit coupling brings. The real moments on plutonium, and their order, may be quite different, or they may vanish.", "In its magnetic order, a distortion strains the crystal by up to 0.2%, which is averaged out in the structure that is given."]}, "run_times": {"this_property": ["r²SCAN single point with electric field gradients (16 atoms, 128 k-points, spin-polarised): 63 s on 16 vCPUs (Intel Xeon).", "r²SCAN single point (16 atoms, 128 k-points, spin-polarised): 84 s on 16 vCPUs (Intel Xeon).", "Together these used 39 vCPU-minutes."]}}